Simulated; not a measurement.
{"formula": "LaHf2N3", "space_group": "P-3m1", "property": "optical response and colour of a metal", "method": {"name": "r²SCAN", "program": "dft", "known_error": "In our tests on 21 metals, its reflectance near 633 nm missed the measured one by 4 percentage points in the median, but by 19 to 28 in copper, TiN and AuAl₂, and in an earlier test by 38 in VN."}, "notes": ["The spectrum is that of independent particles, without local fields or spin–orbit coupling. The free electrons' damping isn't calculated, but taken as 0.1 eV. The transitions between bands are smeared by 0.1 eV, and their lifetimes, which would smooth peaks and dips, are left out.", "A reflectance is a flat surface's at normal incidence, and the colour is that of its mirror reflection in daylight. They and ε are means over polarisations. The film is free-standing and has that mean ε, and the sunlight is AM1.5G. The sphere is far smaller than the wavelength, and a value for a range is a mean over photon energy. The dip is the lowest clear local minimum from 390 to 750 nm, and its place is only rough.", "r²SCAN misplaces the f levels of La, so the transitions from or to them are unreliable.", "The lowest plasmon is taken as the first energy at which ε₁ rises through zero with an ε₂ under 2, or under 5 if that zero is sharp. The strongest peak of energy loss can lie far higher."], "values": {"unscreened_plasma_energy_of_free_electrons_eV": 4.7, "least_unscreened_plasma_energy_over_polarisations_eV": 4.35, "polarisation_of_plasmon_and_onset": "across c", "lowest_plasmon_eV": 2.62, "interband_onset_eV": null, "width_of_clear_window_above_plasmon_eV": 0.0, "reflectance_percent": {"450 nm": 8, "550 nm": 56, "633 nm": 72, "650 nm": 74}, "permittivity_at_633_nm": {"ε1": -6.9, "ε2": 3.9}, "dip_in_reflectance": {"wavelength_nm": 450, "reflectance_percent": 8}, "interband_ε2": {"0.5 eV": 81, "0.75 eV": 46, "1 eV": 21, "1.25 eV": 15, "1.5 eV": 12, "2 eV": 3.3, "3 eV": 1.4, "5 eV": 5.0}, "plasmonic_quality_−ε1/ε2_at_633_nm": 1.8, "colour_CIELAB": {"L*": 79, "a*": 1, "b*": 65, "C*": 65}, "sunlight_absorbed_by_an_opaque_piece_percent": 37, "daylight_through_a_10_nm_film_percent": 72, "width_of_hyperbolic_range_eV": 0.0, "absorption_of_a_small_sphere_in_water_um2_per_um3": {"400 to 700 nm": 37, "700 to 1350 nm": 5.7}, "mean_interband_ε2_from_800_to_2500_nm": 32}, "structure": {"cell": {"a": 3.283, "c": 8.619}, "sites": [["La", "1a", 0, 0, 0], ["Hf", "2d", "1/3", "2/3", 0.342], ["N", "1b", 0, 0, 0.5], ["N", "2d", "1/3", "2/3", 0.7825]], "relaxed_in": "r²SCAN", "starting_structure": "a calculated one from the Open Quantum Materials Database"}, "ground_state": {"method": "r²SCAN", "program": "dft", "energy_above_hull_meV_per_atom": 0, "magnetic_order": "none"}, "notes_on_the_results": {"notes": ["The free electrons' plasma energy is 4.70 eV (4.9 across c and 4.3 along c). The plasmon is given for light polarised across c, where the crystal conducts best. With the transitions between bands, the lowest plasmon lies at 2.62 eV, where that polarisation's ε₁ rises through zero and ε₂, with the free electrons' part, is 1.9. By axis, the lowest plasmons are: 2.62 eV across c and 2.47 eV along c.", "Up to 8 eV, the mean ε₂ of the transitions between bands has a local peak of 80 at 0.5 eV. For light polarised across c, the ε₂ of the transitions between bands is already over 1 at 0.3 eV, the lowest energy that is looked at, so no onset is given. It is over 1 at the plasmon, so no clear window, in which it would stay under 1, opens there.", "At 633 nm, depending on the polarisation, it reflects 73% across c and 71% along c, a contrast of 2 points.", "Between 0.5 and 5 eV, a small sphere of it in water absorbs with its most prominent peak at 2.21 eV, where its cross-section for each volume is 79 μm² per μm³ and ε is −2.3 + 1.7i for the polarisation that absorbs most. The sphere's plasmon needs ε₁ near −3.5 and a small ε₂.", "From 2.48 eV to 2.61 eV, ε₁ is negative for one polarisation and positive for another. But to count as hyperbolic it has to be larger in size than ε₂ in both, and no such range is 0.05 eV wide. Within that stretch it comes nearest at 2.52 eV, where ε is −0.90 + 2.1i across c and 0.40 + 0.94i along c."]}, "run_times": {"this_property": ["r²SCAN single point with independent-particle optics (6 atoms, 845 k-points, 48 empty bands): 62 min on 4 vCPUs (AMD EPYC)."]}}